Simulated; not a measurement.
{"formula": "MgFeGaO4", "space_group": "Imma", "property": "magnetic ordering temperature, exchange couplings and magnons", "method": {"name": "r²SCAN+U (U = 2.5 eV on Fe) fit to collinear orders' energies, with a classical Monte Carlo", "program": "The DFT code and UppASD 6.0.2", "known_error": "On oxides and fluorides with a U it was mostly too low, and came within a quarter of the measured ordering temperature for 7 of 9 in our first test but only 1 of 11 in a second, where it gave 0.1 to 2 times the measured one, and it was far too high for a ferromagnetic iodide."}, "notes": ["The couplings are from the energies of collinear orders, with the relaxed crystal held. 15 runs were made, in cells of up to 28 atoms. The k-meshes have 32 to 64 points.", "The magnons are from linear spin-wave theory without anisotropy.", "The Curie–Weiss temperature is much rougher than an ordering temperature, and can have the wrong sign where couplings compete.", "A coupling's neighbours are the number of such pairs that an atom of its first site has, on average.", "With the same couplings, quantum spins S would have mean-field and Curie–Weiss temperatures (S + 1)/S times as large as these classical ones.", "With a U the couplings and magnons may still be too strong. Classical spins order too low, which can hide that in the temperature.", "The remaining notes are on the crystal's structure and ground state.", "In our tests on oxides, the gap in r²SCAN with a U missed measured ones by 0.5 eV on average, and was about as often too wide as too narrow.", "r²SCAN+U can choose the wrong magnetic order, or give one to a crystal that really has none."], "structure": {"cell": {"a": 5.948, "b": 5.929, "c": 8.426}, "sites": [["Mg", "4e", 0, 0.25, 0.6259], ["Fe", "4c", 0.25, 0.25, 0.25], ["Ga", "4a", 0, 0, 0], ["O", "8h", 0, 0.0182, 0.2367], ["O", "8i", 0.226, 0.25, 0.0084]], "relaxed_in": "r²SCAN+U (U = 2.5 eV on Fe)", "starting_structure": "a calculated one, made by putting other elements into a structure from the Materials Project or the Crystallography Open Database and relaxing it with the learned potential PET-OMat"}, "values": {"neel_temperature_K": 32, "mean_field_temperature_K": 54, "curie_weiss_temperature_K": -22, "model_keeps_the_order": true, "magnon_bandwidth_meV": 11, "fastest_magnon_speed_km_per_s": 2.5, "slowest_magnon_speed_km_per_s": 1.0, "mean_spins_with_what_they_induce_μB": {"Fe": 5.0}, "chief_couplings": [{"pair": "Fe–Fe", "distance_Å": 2.97, "neighbours": 2, "spins": "parallel", "J_meV": 4.71}, {"pair": "Fe–Fe", "distance_Å": 5.15, "neighbours": 4, "spins": "opposed", "J_meV": -0.09}, {"pair": "Fe–Fe", "distance_Å": 5.93, "neighbours": 2, "spins": "parallel", "J_meV": -0.59}, {"pair": "Fe–Fe", "distance_Å": 5.95, "neighbours": 6, "spins": "67% opposed", "J_meV": -1.9}, {"pair": "Fe–Fe", "distance_Å": 5.95, "neighbours": 4, "spins": "opposed", "J_meV": -0.44}, {"pair": "Fe–Fe", "distance_Å": 6.63, "neighbours": 4, "spins": "parallel", "J_meV": -0.11}]}, "ground_state": {"method": "r²SCAN+U", "program": "dft", "energy_above_hull_meV_per_atom": 38, "magnetic_order": "antiferromagnetic"}, "notes_on_the_results": {"notes": ["They are fitted to E = −Σ J e·e over pairs of unit vectors, so a positive J favours parallel spins. There are 7 couplings, out to 6.6 Å, which take in those of longer bonds. The fit misses the energies by 0.02 meV per spin, where those energies span 18 meV per spin.", "All of one atom's couplings add up to: Fe +14.0 meV. In such a sum each counts as positive where it favours this order. In the model, parallel spins lie 9.9 meV per spin above this order, with the structure held.", "In the model this order is stable against every small turn, so no spiral, canting or other order lies lower."]}, "run_times": {"this_property": ["r²SCAN+U single point, 5 runs (spin-polarised): from 13 s (14 atoms, 4×4×4 k-mesh) to 23 s (28 atoms, 36 k-points) on 4 vCPUs (AMD EPYC), summing to 87 s.", "r²SCAN+U single point, 10 runs (28 atoms, 32 k-points, spin-polarised): 8 to 15 s each on 16 vCPUs (AMD EPYC), summing to 1.9 min.", "UppASD, classical Heisenberg Monte Carlo temperature scan with the model's ground state and spin waves (4 spins and 44 couplings per cell, supercells of some thousands of spins): 13 s on 16 vCPUs (Intel Xeon).", "Together these used 40 vCPU-minutes."]}}